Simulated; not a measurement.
{"formula": "Cu2Ti3Nb(PO4)6", "space_group": "R3", "property": "band gap and magnetic moments under pressure", "method": {"name": "r²SCAN+U (U = 1.4 eV on Ti), from cells of slightly less and more volume with the shape and atoms relaxed, at 0 K", "program": "dft", "known_error": "In our tests of r²SCAN on nine mostly stiff crystals without moments, the gap's dE/d ln V was on average 1.0 eV from the measured one and its dE/dP 7 meV per GPa, though a soft crystal's error per GPa can be many times that, and those tests say nothing of a magnet's slopes."}, "notes": ["The remaining notes are on the crystal's structure and ground state.", "r²SCAN binds monovalent Cu in oxides too weakly against divalent Cu and the metal, by about 0.1 eV for each Cu atom in our test against measurement. So it makes Cu₂O unstable against CuO and Cu, though the real one is stable.", "r²SCAN+U can choose the wrong magnetic order, or give one to a crystal that really has none.", "A U can give moments to a compound with one d electron that really has none, as it does the metal SrVO₃, and VO₂, whose ions really pair."], "caution": "Some of these results are doubtful; see the notes after them.", "structure": {"cell": {"a": 8.651, "c": 21.001}, "sites": [["Cu", "3a", 0, 0, 0.0004], ["Cu", "3a", 0, 0, 0.4974], ["Ti", "3a", 0, 0, 0.14], ["Ti", "3a", 0, 0, 0.3578], ["Ti", "3a", 0, 0, 0.6382], ["Nb", "3a", 0, 0, 0.8565], ["P", "9b", 0.0021, 0.715, 0.248], ["P", "9b", 0.0387, 0.3725, 0.4123], ["O", "9b", 0.0083, 0.2017, 0.6863], ["O", "9b", -0.0096, 0.8107, 0.1887], ["O", "9b", 0.0249, 0.1887, 0.4174], ["O", "9b", 0.0223, 0.832, 0.9167], ["O", "9b", 0.1456, 0.4779, 0.4722], ["O", "9b", 0.1497, 0.6736, 0.9748], ["O", "9b", 0.1639, 0.4835, 0.7468], ["O", "9b", 0.1678, 0.6978, 0.2429]], "relaxed_in": "r²SCAN+U (U = 1.4 eV on Ti)", "starting_structure": "a calculated one from the Materials Project"}, "values": {"gap_slope_with_pressure_meV_per_GPa": -6.2, "gap_slope_with_log_volume_eV": 0.72, "least_direct_gap_slope_with_log_volume_eV": 0.53, "log_moment_slope_with_log_volume": null, "hydrostatic_bulk_modulus_GPa": 116}, "ground_state": {"method": "r²SCAN+U", "program": "dft", "energy_above_hull_meV_per_atom": 57, "band_gap_eV": 0.51, "magnetic_order": "ferromagnetic", "kind_of_order_is_decided_in_this_method": false}, "notes_on_the_results": {"notes": ["With 2% less and more volume (steps of 0.02 in ln V), and the shape and atoms relaxed, in the same magnetic order, the pressure changes by +2.43 and −2.21 GPa, which is a bulk modulus of 116 GPa. Each 1% of volume changes a by 0.23% and c by 0.54%.", "The r²SCAN+U gap changes by −11 meV when squeezed and by +17 meV when stretched, so dE/d ln V is 0.72 eV and dE/dP is −6.2 meV per GPa.", "The least direct gap changes by −8 meV when squeezed and by +13 meV when stretched, so its dE/d ln V is 0.53 eV and its dE/dP is −4.6 meV per GPa. The two sides differ, so that slope is rough.", "The moments are too weak for a slope, at 0.032 μB per atom. From the squeezed cell to the stretched one, the integral of the spin density's size is 0.032, 0.032 and 0.032 μB per atom.", "A small strain leads to a lower energy, so the structure may be unstable, and these results are for it with its symmetry kept.", "A slope of under 1 eV in the volume is within the method's error, so even its sign is unsure.", "The remaining notes are on the crystal's structure and ground state.", "The magnetic order is undecided, since the lowest states are too close to rank with confidence. The spins lie 8.6 Å or more apart and hardly couple, so they would be paramagnetic at all but the lowest temperatures."]}, "run_times": {"this_property": ["r²SCAN+U relaxation in a fixed cell, 5 runs (36 atoms, 98 k-points, spin-polarised): from 67 s (5 steps) to 3.0 min (8 steps) on 16 vCPUs, summing to 10 min.", "r²SCAN+U single point with band energies, 3 runs (36 atoms, 98 k-points, spin-polarised): from 49 s (bands at 34 k-points) to 54 s (bands at 35 k-points) on 16 vCPUs (AMD EPYC), summing to 2.6 min.", "Together these used 3.4 vCPU-hours."]}}